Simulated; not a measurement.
{"formula": "Ga3AlN4", "space_group": "P-43m", "property": "surface energy and band edges", "of": {"face": "(2 2 1)", "terminations": ["2 N, with GaAl at 0.36 Å beneath it as cut", "2 Ga, with 2 N at 0.38 Å beneath it as cut"]}, "method": {"name": "r²SCAN on a slab", "program": "dft"}, "notes": ["The cut breaks 10.0 Ga–N (1.95 Å) and 3.3 Al–N (1.89 Å) bonds per nm², for the two new faces together.", "The slab's two sides differ, so its energy and stress are their means, and any pair of numbers is in the order of the terminations.", "The slab is bare and stoichiometric. A learned potential (PET-OMat) chose its cut.", "The remaining notes are on the crystal's structure and ground state.", "The gap in r²SCAN is typically 20 to 30% too narrow, by our tests."], "caution": "Some of these results are doubtful; see the notes after them.", "values": {"mean_surface_energy_J_per_m2": null, "ionisation_energy_eV": null, "electron_affinity_eV": null}, "structure": {"cell": {"a": 4.466}, "sites": [["Ga", "3c", 0, 0.5, 0.5], ["Al", "1a", 0, 0, 0], ["N", "4e", 0.2447, 0.2447, 0.2447]], "relaxed_in": "r²SCAN", "starting_structure": "a calculated one from the Open Quantum Materials Database", "slab": {"atoms": 88, "thickness_A": 16.4, "surface_cell": {"a": 6.32, "b": 9.99, "gamma": 71.6}}}, "ground_state": {"method": "r²SCAN", "program": "dft", "energy_above_hull_meV_per_atom": 12, "magnetic_order": "none"}, "notes_on_the_results": {"notes": ["As cut, the slab has an electric field inside, from a polar cut or from charge that passes between its sides, and it wasn't relaxed. Another termination of this face needn't have one. Such a field tilts a slab's levels, and makes its energy depend on its thickness. So its figures are unreliable, and none is given as a value.", "The remaining notes are on the crystal's structure and ground state.", "Another structure of this formula, one from the Materials Project in space group Pm, lies 8 meV per atom below the crystal."], "on_the_method": {"known_error": "None applies, since it gives no value."}}, "run_times": {"this_property": ["The learned potential PET-OMat, first guess at the structure, which DFT may not use (8 atoms): 11 s on 4 vCPUs (AMD EPYC).", "The learned potential PET-OMat, screening and relaxations of candidate slabs, 5 runs (at most 128 atoms): from 46 s (1 face) to 3.0 min (9 faces) on 16 vCPUs, summing to 8.5 min.", "r²SCAN single point, 17 runs: from 24 s (48 atoms, 20 k-points, cell with vacuum) to 6.0 min (120 atoms, 36 k-points, cell with vacuum) on 16 vCPUs (AMD EPYC), summing to 33 min.", "r²SCAN single point, 10 runs: from 6 s (8 atoms, 160 k-points) to 62 s (8 atoms, 2,106 k-points) on 4 vCPUs (AMD EPYC), summing to 4.4 min.", "r²SCAN relaxation in a fixed cell, 2 runs (12 k-points, cell with vacuum, 4 steps): 14 s (32 atoms) and 23 s (48 atoms) on 16 vCPUs (AMD EPYC).", "r²SCAN single point with band energies (48 atoms, 20 k-points, bands at 26 k-points, cell with vacuum): 48 s on 16 vCPUs (AMD EPYC).", "r²SCAN single point with band energies (8 atoms, 5×5×5 k-mesh, bands at 1 k-point): 6 s on 4 vCPUs (AMD EPYC).", "HSE06 single point (8 atoms, 5×5×5 k-mesh): 8 s on 16 vCPUs (AMD EPYC).", "HSE06 single point (32 atoms, 6 k-points, cell with vacuum): 2.6 min on 16 vCPUs (AMD EPYC).", "Together these used 13 vCPU-hours.", "These runs were for 8 cuts of its faces together."]}}